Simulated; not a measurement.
{"formula": "Sr2CoRuO6", "space_group": "C2/m", "property": "relaxed structure and formation energy", "method": {"name": "r²SCAN+U (U = 2.3 eV on Co)", "program": "dft", "known_error": "On oxides and halides with a U in our tests, it missed measured formation enthalpies by 0.03 eV per atom and volumes by 1% on average. Its competing phases and elements may have used one too. Put on one zero, their energies agreed within 0.13 meV per atom in nine of ten, but about one magnetic run in fifty ended in another state."}, "notes": ["A learned potential took the relaxation's first steps, and DFT finished it. No distortion of lower symmetry was looked for, except any that an order of spins or orbitals brings, so the crystal may be unstable against one.", "The hull is built from a list of measured and predicted phases of these elements, in the same method. Most of those were relaxed by a learned potential and then loosely by DFT, which in a few left the potential's cell as it was.", "The energies of the metals with a U, and of O₂, F₂ and Cl₂, each have a shift that is fitted to measured formation enthalpies.", "A label such as O1 counts that element's sites, in the structure's order.", "The formation energy is relative to fcc Sr (ferromagnetic in r²SCAN, unlike the real metal; the moments lower that metal by about 8 meV per Sr atom), Co's fitted energy, hcp Ru and O₂'s fitted energy.", "Its gap is called direct or indirect in the zone of the magnetic cell, which is twice as large as the crystal's primitive cell and folds its bands.", "The calculation leaves out spin–orbit coupling, which is strong on Ru, and can change or remove the moments, and with them the order and any gap.", "r²SCAN+U can choose the wrong magnetic order, or give one to a crystal that really has none.", "With a U, an order of the d orbitals can distort a crystal far more than it really does."], "caution": "Some of these results are doubtful; see the notes after them.", "structure": {"cell": {"a": 7.903, "b": 8.01, "c": 5.456, "beta": 136.12}, "sites": [["Sr", "4h", 0, 0.2493, 0.5], ["Co", "2a", 0, 0, 0], ["Ru", "2b", 0, 0.5, 0], ["O", "4g", 0, 0.2575, 0], ["O", "4i", 0.2135, 0, 0.4904], ["O", "4i", 0.2884, 0, 0.0636]], "relaxed_in": "r²SCAN+U (U = 2.3 eV on Co)", "before_relaxation": {"source": "a calculated one from the Alexandria database", "space_group": "C2/m", "cell": {"a": 9.699, "b": 5.606, "c": 5.652, "beta": 125.47}, "sites": [["Sr", "4i", 0.2497, 0, 0.7467], ["Co", "2a", 0, 0, 0], ["Ru", "2d", 0, 0.5, 0.5], ["O", "4i", 0.2569, 0, 0.2036], ["O", "8j", 0.0282, 0.2555, 0.2859]]}}, "values": {"formation_energy_eV_per_atom": -2.127, "energy_above_hull_meV_per_atom": 0, "band_gap_eV": 0.68, "gap_is_direct": false, "least_direct_gap_eV": 0.71, "density_g_per_cm3": 5.98, "volume_Å3_per_atom": 11.97, "magnetic_order": "antiferromagnetic", "kind_of_order_is_decided_in_this_method": false, "net_moment_μB_per_formula_unit": 0.0, "dimensions_of_bonding": 3, "is_polar": false, "nearest_neighbours_Å": {"Co–O": 1.87, "Ru–O": 1.94, "Sr–O": 2.6}, "neighbours": {"Sr": "12 O at 2.60 to 3.00 Å [SrO₁₂ cuboctahedron]", "Co": "6 O (2 at 1.87, 2 at 2.04 and 2 at 2.06 Å) [CoO₆ octahedron, uneven bonds]", "Ru": "6 O at 1.94 Å [RuO₆ octahedron]", "O1": "1 Ru at 1.94 Å, 1 Co at 2.06 Å (Ru–O–Co 180°) and 4 Sr (2 at 2.73 and 2 at 2.74 Å)", "O2": "1 Co at 1.87 Å, 1 Ru at 1.94 Å (Co–O–Ru 165°) and 4 Sr (2 at 2.64 and 2 at 3.00 Å)", "O3": "1 Ru at 1.94 Å, 1 Co at 2.04 Å (Ru–O–Co 166°) and 4 Sr (2 at 2.60 and 2 at 2.92 Å)"}, "shortest_distances_of_other_pairs_Å": {"Sr–Co": 3.38, "Sr–Ru": 3.39, "Sr–Sr": 3.78, "Co–Ru": 3.78}, "lowest_mixture_of_other_formulas": [{"formula": "Sr4Ru2O9", "space_group": "P321", "share_of_atoms": 0.375, "formation_energy_eV_per_atom": -2.408, "structure_is_from": "the Materials Project"}, {"formula": "Sr3CoRu2O9", "space_group": "P-3m1", "share_of_atoms": 0.375, "formation_energy_eV_per_atom": -2.175, "structure_is_from": "Alexandria"}, {"formula": "SrCo3O6", "space_group": "C2", "share_of_atoms": 0.25, "formation_energy_eV_per_atom": -1.619, "structure_is_by_analogy": true}], "energy_above_that_mixture_meV_per_atom": -4}, "notes_on_the_results": {"notes": ["Through its 12 O, Sr shares faces with 6 Sr, 4 Co and 4 Ru, and corners with 12 Sr. Through its 6 O, Co shares faces with 8 Sr, and corners with 6 Ru. Through its 6 O, Ru shares faces with 8 Sr, and corners with 6 Co.", "No other structure of this formula was found to lie lower.", "Against the structure on which the magnetic orders were first compared, the lowest one's relaxation strains the crystal by up to 3.3% and shifts atoms by up to 0.18 Å.", "Occupations of the d shells' natural orbitals, out of 1 for each spin, with U = 2.3 eV on Co: Co, majority 1.00 × 3, 0.99, 0.98 and minority 0.99, 0.34, 0.24, 0.21, 0.18.", "The electrons with a U may settle in several states, and this is the lowest that a search found in this cell. The orbitals with a U have less symmetry than the starting structure, and the atoms were free to follow.", "The crystal has moments on Ru, which has no U, and in our tests on such compounds the gap in r²SCAN+U was typically a third of HSE06's."]}, "run_times": {"relaxation_and_ground_state": ["The learned potential PET-OMat, first guess at the structure, which DFT may not use (10 atoms): 10 s on 4 vCPUs (AMD EPYC).", "r²SCAN+U single point, 13 runs: from 10 s (10 atoms, 144 k-points, light settings) to 35 s (10 atoms, 4×4×4 k-mesh, spin-polarised) on 4 vCPUs (AMD EPYC), summing to 4.2 min.", "r²SCAN+U single point, 20 runs (spin-polarised): from 8 s (10 atoms, 180 k-points, light settings) to 93 s (20 atoms, 192 k-points) on 16 vCPUs (AMD EPYC), summing to 7.9 min.", "r²SCAN+U search for the lowest filling of the orbitals, 3 runs (spin-polarised, light settings): from 18 s (20 atoms, 12 k-points) to 96 s (10 atoms, 3×3×3 k-mesh) on 4 vCPUs (AMD EPYC), summing to 2.8 min.", "r²SCAN+U relaxation, 10 runs (spin-polarised): from 32 s (10 atoms, 300 k-points, 9 steps) to 2.2 min (20 atoms, 96 k-points, 18 steps) on 16 vCPUs (AMD EPYC), summing to 8.4 min.", "r²SCAN+U single point (10 atoms, 144 k-points, spin-polarised, light settings): 28 s on 4 vCPUs (AMD EPYC).", "r²SCAN+U single point, 4 runs (20 atoms, spin-polarised, light settings): from 10 s to 20 s (both of those: 72 k-points) on 16 vCPUs (AMD EPYC), summing to 66 s.", "r²SCAN+U relaxation, 2 runs (20 atoms, 81 k-points, spin-polarised): 3.4 min (9 steps) and 4.7 min (8 steps) on 16 vCPUs (AMD EPYC).", "r²SCAN+U single point with band energies, 3 runs (20 atoms, 192 k-points, spin-polarised): from 27 s (bands at 15 k-points) to 59 s (bands at 274 k-points) on 16 vCPUs (AMD EPYC), summing to 2.0 min.", "Together these used 7.8 vCPU-hours."]}}